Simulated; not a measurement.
{"formula": "MgZrMo3O12", "space_group": "Pna2_1", "property": "orbital make-up of the electronic states", "method": {"name": "r²SCAN, with Löwdin's projections of the states", "program": "our DFT code", "known_error": "In our tests on 61 crystals, our DFT code and VASP agreed within 0.05 eV on a centre and 1 point on a share nine times in ten, but another choice of orbitals often changes a share by 10 to 60% of itself, and typically moves a centre by 0.1 eV, or by 0.3 for an early metal's d and 0.7 for a metal's p."}, "notes": ["Our DFT code projects the states on free atoms' orbitals, made orthogonal by Löwdin's method, and our own script averages over energy, so counts and shares are approximate.", "A shell's centre is the mean energy of the middle 80% of its filled states, over all its element's atoms, and its marks are the means around their 10% and 90% points. Its count includes its share of the bonds, so a formally empty shell has one too.", "What a shell has below the lowest energy that is counted, as in the 2s bands of N, O and F, is left out, so its count can be short.", "Energies are from the valence-band top, and states are counted down to −12 eV. A shell may have gaps between its marks, so its centre is a mean and needn't be a level. Weight in a distant band can pull a mark far out, and the centre too.", "The shares of the highest filled and the lowest empty state are means over any states that are degenerate with them. Those within 0.3 eV can differ, since a flatter band nearby can outweigh that state.", "The rest of the states lies in shells that aren't named, such as most elements' outer s, or in no orbital, as between the atoms. Most metals' empty p shells aren't projected on, so their neighbours' counts and shares take in part of that weight.", "The remaining notes are on the crystal's structure and ground state.", "In a wide-gap oxide of Ti, V, Nb, Ta, Mo or W, the gap in r²SCAN is typically 0 to 15% below the measured edge of absorption, by our tests."], "structure": {"cell": {"a": 9.634, "b": 9.546, "c": 13.238}, "sites": [["Mg", "4a", 0.0351, 0, -0.0019], ["Zr", "4a", 0.0335, 0.4983, 0.26], ["Mo", "4a", 0.1115, 0.1362, 0.7329], ["Mo", "4a", 0.1285, 0.6574, 0.5224], ["Mo", "4a", 0.2483, 0.2253, 0.388], ["O", "4a", -0.0032, 0.939, 0.144], ["O", "4a", 0.0258, 0.582, 0.6229], ["O", "4a", 0.0726, 0.066, 0.8502], ["O", "4a", 0.0835, 0.3226, 0.7357], ["O", "4a", 0.0812, 0.5804, 0.4042], ["O", "4a", 0.1019, 0.8364, 0.5172], ["O", "4a", 0.1234, 0.1269, 0.4494], ["O", "4a", 0.1254, 0.6119, 0.8304], ["O", "4a", 0.1667, 0.3299, 0.2924], ["O", "4a", 0.1736, 0.8358, 0.9751], ["O", "4a", 0.1967, 0.1276, 0.0442], ["O", "4a", 0.2098, 0.5997, 0.2037]], "relaxed_in": "r²SCAN", "starting_structure": "a measured one from the Crystallography Open Database"}, "values": {"filled_shells": {"Zr 4d": {"electrons_per_atom": 1.6, "centre_eV": -3.05, "lower_mark_eV": -4.6, "upper_mark_eV": -1.3}, "Mo 4d": {"electrons_per_atom": 3.4, "centre_eV": -3.52, "lower_mark_eV": -4.5, "upper_mark_eV": -2.6}, "O 2p": {"electrons_per_atom": 4.8, "centre_eV": -1.85, "lower_mark_eV": -4.0, "upper_mark_eV": -0.3}}, "shares_within_0.3_eV_of_the_valence_band_top_percent": {"O 2p": 98, "the rest": 1}, "shares_within_0.3_eV_of_the_conduction_band_bottom_percent": {"Mo 4d": 46, "Zr 4d": 28, "O 2p": 23, "the rest": 4}, "shares_of_the_highest_filled_state_percent": {"O 2p": 98, "Mo 4d": 1, "the rest": 1}, "shares_of_the_lowest_empty_state_percent": {"Mo 4d": 45, "Zr 4d": 31, "O 2p": 20, "the rest": 3}}, "ground_state": {"method": "r²SCAN", "program": "our DFT code", "energy_above_hull_meV_per_atom": 0, "magnetic_order": "none"}, "run_times": {"this_property": ["Our DFT code, r²SCAN single point with density of states (68 atoms, 3×3×3 k-mesh, 180-point k-mesh for the density of states): 10 min on 16 vCPUs (AMD EPYC)."]}}